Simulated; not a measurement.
{"formula": "Pd4InBi", "space_group": "C2/m", "property": "plasma frequency and Fermi velocity", "method": {"name": "r²SCAN", "program": "The DFT code and BoltzTraP2 26.3.1", "known_error": "In our tests on 28 metals, its plasma frequencies missed the measured ones by 13% in the median and were mostly too high, most of all in the magnets Fe and FeSn, at 1.7 and 2.6 times the measured."}, "notes": ["BoltzTraP2 interpolated the bands from 1513 irreducible k-points. The sums over the Fermi surface are at 300 K, without spin–orbit coupling. The plasma frequency is Drude's, unscreened. All electrons are taken to have one mean free path λ, which isn't calculated. Correlations that make electrons heavier are left out."], "values": {"plasma_frequency_eV": 5.45, "rms_fermi_velocity_1e5_m_per_s": 7.16, "resistivity_times_mean_free_path_1e-16_ohm_m2": 12.4, "lowest_plasma_frequency_eV": 5.09, "highest_plasma_frequency_eV": 5.85, "resistivity_times_mean_free_path_along_best_axis_1e-16_ohm_m2": 10.8, "resistivity_times_mean_free_path_along_worst_axis_1e-16_ohm_m2": 14.1}, "structure": {"cell": {"a": 9.339, "b": 3.541, "c": 6.956, "beta": 112.68}, "sites": [["Pd", "4i", 0.3252, 0, 0.6857], ["Pd", "4i", 0.3418, 0, 0.1502], ["In", "2a", 0, 0, 0], ["Bi", "2c", 0, 0, 0.5]], "relaxed_in": "r²SCAN", "starting_structure": "a calculated one from the Alexandria database"}, "ground_state": {"method": "r²SCAN", "program": "dft", "energy_above_hull_meV_per_atom": 87, "magnetic_order": "none"}, "notes_on_the_results": {"notes": ["The plasma frequency is 5.85 eV at 6° from a, 5.38 at 6° from the normal to the ab plane and 5.09 along b, with a root mean square of 5.45. On their own k-mesh, these sums have 0.39 states per eV and atom at the Fermi level.", "The resistivity times λ is 10.8 × 10⁻¹⁶ Ω m² at 13° from a, 12.9 at 13° from the normal to the ab plane and 14.1 along b, with a harmonic mean of 12.4."]}, "run_times": {"this_property": ["r²SCAN single point with band energies (6 atoms, 480 k-points, bands at 198 k-points): 21 s on 4 vCPUs (AMD EPYC).", "r²SCAN single point with band energies, 4 runs (6 atoms, 480 k-points): from 9 s (bands at 516 k-points) to 19 s (bands at 1,513 k-points) on 16 vCPUs (AMD EPYC), summing to 55 s.", "BoltzTraP2, band interpolation and Boltzmann transport, 3 runs (6 atoms, 4 bands): from 11 s (198 irreducible k-points) to 25 s (1,513 irreducible k-points) on 4 vCPUs (AMD EPYC), summing to 48 s.", "Together these used 19 vCPU-minutes."]}}